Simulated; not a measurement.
{"title": "Cl₂ breaking its Cl–Cl bond, on bare Rh(111)", "sort": "an etchant's dissociation", "process": "chemical etching, by neutral molecules or atoms in a vacuum, with no ions, light or solvent", "equation": "the surface + Cl₂(g) → 2 Cl (each on 3 Rh)", "notation": "A star marks an atom that is bound to the rest of the solid, a dot a dangling bond, and (g) one molecule or atom in the gas.", "surface": "bare Rh(111).", "molecules": ["Cl₂, chlorine"], "series": [{"series": "A molecule breaks one of its bonds on a bare surface (the surface: bare Rh(111))", "what_changes": "the etchant", "here": "Cl₂"}, {"series": "A molecule breaks one of its bonds on a bare surface (the etchant: Cl₂)", "what_changes": "the surface and its site", "here": "bare Rh(111)"}], "method": {"slab": "The slab was cut from the bulk crystal, with 4 atomic layers. The lowest 2 are held at the bulk's places. For this record DFT relaxed all but the 32 held atoms of the slab's 64 (Rh₆₄), in a periodic cell of 10.71 by 10.71 Å at 120° (0.99 nm²) that is 25 Å high.", "dft": "Plane-wave PAW DFT, with a cutoff of 510 eV (around which the plane waves fade out), a 3×3 mesh of k-points centred on Γ, Gaussian smearing of 0.2 eV and a dipole correction. Each gas is one molecule in a box, at the same cutoff. Structures were converged on r²SCAN+rVV10's own forces, to 0.03 eV/Å unless a doubt says otherwise, by our optimiser, in which a learned potential only chooses the next point. Each energy is then a single point with a search for lower electronic states, magnetic ones included. That search keeps the metal's magnetic order. The values in rev-vdW-DF2 and RPBE are such single points on r²SCAN+rVV10's structures, and not those methods' own minima or saddles. RPBE has no dispersion term, so can put a state that dispersion binds, as it does a large adsorbed molecule, far too high.", "search": "Paths were searched with the potential PET-MAD (PET-MAD-S 1.6, learned from r²SCAN without spin), with D3(BJ) added. From 2 choices of reacting atoms it relaxed 80 poses with the bonds half made, tried to climb from 16 of them to saddles, and drove the bonds from 10 other starts, and found 10 paths, repeats included. The choices were of these sorts: with only Cl drawn to Rh; with Cl drawn to Rh and Cl to Rh. One of the lowest paths was then tried in DFT. A lower path, or another reaction altogether, may exist. Any barrier between the gas and the path's start wasn't searched for in DFT. Beside those counts, a second search from 40 new starts, with another learned potential, offered DFT no further path. The lowest product was sought from poses of the whole gas, and then by 353 relaxations in another learned potential, with the fragments set down at random sites or as in like cases' products. DFT relaxed 4 of the forms that those searches gave. The times that are listed leave out those searches' runs on the potentials.", "zero_point_terms": "They are harmonic, from the vibrations of 3 atoms at and around the reacting bonds, with all the others held."}, "known_errors": ["This sort of step hasn't been checked against measurements. Where 17 saddles from the same search were set against experiments, mostly for small molecules on silicon and metals, r²SCAN+rVV10's energy from the gas was off by 0.38 eV on average (70% of their mean size), and too low in 16. In a related check of 14 measured bonds of H, O, Cl and I atoms to metals, r²SCAN+rVV10 overbound by a mean 12% (28% in the four with a halogen), where RPBE erred by 5%.", "In a random 44 steps with a whole barrier, a harder search from another seed moved that by a mean 0.04 eV (3%), and lowered no highest saddle by over 0.05 eV, but in two it found only a barrier 0.3 or 0.5 eV (5 or 48%) higher. Of eight with a partial or stray path, it lowered one by 1.05 eV (75% of those barriers' mean). Of 11 with no barrier, it gave a saddle in one. ", "Energies are electronic ones, extrapolated to no smearing, with no zero-point, thermal or entropy terms and no spin–orbit coupling. They hold for this slab and coverage, and the slab's size wasn't varied for this case."], "doubts": ["Some of these results are doubtful; see the notes after them."], "reacting_bonds": {"mechanism_searched": "One Cl–Cl bond parts. The halves were drawn towards open atoms of the surface, but are free to end anywhere, or to part further.", "site_and_mechanism": "with only Cl drawn to Rh", "bonds_to_break": ["Cl65–Cl66"], "pairs_that_the_search_drew_together": ["Rh49–Cl65"]}, "outcome": "No barrier was found along this path. DFT followed it downhill to the reacted state. It starts 0.29 eV below the reactants apart, with the gas's nearest atom 3.6 Å from one of the surface's. The lowest product found is another form of 2 Cl (each on 3 Rh).", "values": [{"quantity": "barrier from the path's start to its end", "definition": "No saddle was found, in r²SCAN+rVV10. The other methods didn't test that.", "eV": {"r²SCAN+rVV10": 0.0}}, {"quantity": "reaction energy", "definition": "The energy of the path's end less that of the reactants apart. It's negative where the step releases energy. The product is the minimum in which this path ends, and may not be the lowest.", "eV": {"r²SCAN+rVV10": -4.82, "rev-vdW-DF2": -4.27, "RPBE": -3.2}, "agreement": "The slab's 2 methods with dispersion agree on the sign, and span 0.55 eV, or 11% of r²SCAN+rVV10's value. RPBE, without dispersion, has the same sign as r²SCAN+rVV10.", "zero_point_term_to_add_eV": {"r²SCAN+rVV10": 0.03}}, {"quantity": "reaction energy to the lowest product found", "definition": "The energy of the same bond's splitting, to the lowest product of a separate search over sites and conformers, which a learned potential proposed and DFT relaxed. No path to that product was calculated. This case's series take this value. In it Cl65 is bonded to Rh53, Rh52 and Rh49; Cl66 is bonded to Rh64, Rh59 and Rh60.", "eV": {"r²SCAN+rVV10": -4.9, "rev-vdW-DF2": -4.33, "RPBE": -3.25}, "agreement": "The slab's 2 methods with dispersion agree on the sign, and span 0.57 eV, or 12% of r²SCAN+rVV10's value. RPBE, without dispersion, has the same sign as r²SCAN+rVV10."}], "notes": ["In rev-vdW-DF2 the atoms' moments differ much from r²SCAN+rVV10's in the surface before the step and the path's end.", "In RPBE the atoms' moments differ much from r²SCAN+rVV10's in the surface before the step and the path's end."], "states": {"about": "All of these are r²SCAN+rVV10's, unless a key names another method. An atom's number is its place in the cell, and a bonded neighbour is any atom within about 1.3 times the sum of the covalent radii, which at a saddle can be a mere contact. Energies count from the surface before the step, with any arriving gas far away. Atoms' moments are Hirshfeld's. Where a molecule has no bound empty level, its LUMO is a state of its box. A d band's centre is taken from 10 eV below the Fermi level to 5 eV above. The dipole is the whole cell's, and is positive where its positive end is on top.", "in_order": [{"state": "the surface before the step", "is": "a minimum", "bonded_neighbours_Å": {"Rh49": "9 Rh at 2.66 to 2.68"}, "bader_charges_e": {"Rh49": -0.05}, "moments_muB": {"cell": 0.5, "Rh49": -0.46}, "work_function_eV": 5.22, "d_band_centres_from_the_fermi_level_eV": {"Rh49": -1.95}, "cell's_moment_by_method_muB": {"r²SCAN+rVV10": 0.5, "rev-vdW-DF2": 0.0, "RPBE": 0.0}, "dipole_e_Å": 0.01}, {"state": "the arriving gas", "is": "a molecule of Cl₂", "lengths_Å": {"Cl65–Cl66": 1.99}, "bonded_neighbours_Å": {"Cl65": "Cl66 1.99", "Cl66": "Cl65 1.99"}, "bader_charges_e": {"Cl65": 0.0, "Cl66": 0.0}, "homo_lumo_gap_eV": {"r²SCAN+rVV10": 3.47}}, {"state": "the path's start", "is": "no minimum, but the point from which DFT's free relaxation began, as the potential's search placed it", "energy_eV": -0.29, "lengths_Å": {"Cl65–Cl66": 2.01, "Rh49–Cl65": 3.6}}, {"state": "the path's end", "is": "a minimum", "energy_eV": -4.82, "lengths_Å": {"Cl65–Cl66": 4.11, "Rh49–Cl65": 2.44}, "bonded_neighbours_Å": {"Rh49": "Cl65 2.44, 9 Rh at 2.61 to 2.76", "Cl65": "Rh50 2.42, Rh49 2.44, Rh54 2.44", "Cl66": "Rh52 2.44, Rh56 2.44, Rh53 2.45"}, "bader_charges_e": {"Rh49": 0.08, "Cl65": -0.42, "Cl66": -0.41, "sum over the atoms from the gas": -0.83}, "moments_muB": {"cell": 1.31, "Rh49": -0.24, "Cl65": -0.02, "Cl66": -0.03}, "work_function_eV": 5.2, "dipole_e_Å": 0.02, "other_bonds_since_the_reactants": "Rh50–Cl65, Rh52–Cl66, Rh53–Cl66, Rh54–Cl65 and Rh56–Cl66 formed"}]}, "structures": {"about": "Positions in Å of the reacting groups and the atoms that hold them, with the vacuum along +z. The minima and saddles are r²SCAN+rVV10's. The slab is periodic in its plane, so two bonded atoms may be printed a cell apart.", "the path's start": "Rh49 0.00 6.19 12.52; Rh50 -1.34 8.51 12.51; Rh52 1.34 3.87 12.50; Rh53 2.68 6.19 12.51; Rh54 1.34 8.51 12.51; Rh56 4.02 3.87 12.50; Cl65 0.28 6.57 16.09; Cl66 0.97 5.99 17.89", "the path's end": "Rh49 -0.03 6.16 12.51; Rh50 -1.38 8.53 12.52; Rh52 1.33 3.85 12.54; Rh53 2.71 6.19 12.53; Rh54 1.37 8.54 12.53; Rh56 4.03 3.86 12.54; Cl65 -0.02 7.74 14.37; Cl66 2.67 4.63 14.42"}, "notes_on_the_results": {"doubts": ["In r²SCAN+rVV10 this slab is slightly lower with weak magnetic moments, which are probably an artefact of the functional."]}, "run_times": ["search for the step's paths with the learned potential PET-MAD and D3(BJ) (66 atoms): 589 s on 16 vCPUs (AMD EPYC).", "starts for a second search with the learned potential PET-MAD and D3(BJ) (66 atoms): 160 s on 8 vCPUs (Intel Xeon).", "searches for saddles and their ends with a learned potential, and not DFT (66 atoms): 11 s on one shared H100.", "r²SCAN+rVV10 relaxation, with the learned potential PET-MAD choosing the steps, 6 runs (64 to 66 atoms): 206 to 1,176 s each on 16 vCPUs (AMD EPYC 9755, Intel Xeon, Intel Xeon 6975P-C).", "r²SCAN+rVV10 single point, with a search for lower electronic states, 8 runs (64 to 66 atoms): 461 to 4,055 s each on 16 vCPUs (AMD EPYC, AMD EPYC 9755, Intel Xeon).", "r²SCAN+rVV10 relaxation of a molecule in the DFT code, with the learned potential PET-MAD choosing the steps (2 atoms): 10 s on 8 vCPUs (AMD EPYC).", "r²SCAN+rVV10 single point of a molecule in the DFT code, with a search for lower electronic states (2 atoms): 13 s on 8 vCPUs (AMD EPYC).", "r²SCAN+rVV10 search for saddles and their ends in the DFT code, with the learned potential PET-MAD choosing the steps (66 atoms): 1,761 s on 16 vCPUs (AMD EPYC).", "rev-vdW-DF2 single point, with a search for lower electronic states, 3 runs (64 to 66 atoms): 137 to 549 s each on 16 vCPUs (AMD EPYC, Intel Xeon, Intel Xeon 6975P-C).", "RPBE single point, with a search for lower electronic states, 3 runs (64 to 66 atoms): 313 to 495 s each on 16 vCPUs (AMD EPYC 9755, Intel Xeon, Intel Xeon 6975P-C).", "rev-vdW-DF2 single point of a molecule in the DFT code, with a search for lower electronic states (2 atoms): 9 s on 8 vCPUs (AMD EPYC).", "RPBE single point of a molecule in the DFT code, with a search for lower electronic states (2 atoms): 5 s on 8 vCPUs (AMD EPYC).", "r²SCAN+rVV10 force constants by finite differences in the DFT code, 2 runs (64 to 66 atoms): 757 to 1,738 s each on 16 vCPUs (Intel Xeon, Intel Xeon 6975P-C).", "r²SCAN+rVV10 force constants by finite differences in the DFT code (2 atoms): 23 s on 8 vCPUs (AMD EPYC)."]}